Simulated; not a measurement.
{"formula": "Ni4Ir3", "space_group": "I4/mmm", "property": "relaxed structure and formation energy", "method": {"name": "r²SCAN", "program": "dft", "known_error": "On magnetic metals in our tests, it missed measured formation enthalpies by 0.08 eV per atom and volumes by 2% on average. Its competing phases and elements may have used one too. Put on one zero, their energies agreed within 0.13 meV per atom in nine of ten, but about one magnetic run in fifty ended in another state."}, "notes": ["A learned potential took the relaxation's first steps, and DFT finished it. No distortion of lower symmetry was looked for, except any that an order of spins or orbitals brings, so the crystal may be unstable against one.", "The values with spin–orbit coupling rest on a further run, with no atom moved and the spins started along c. All the others leave it out.", "The hull is built from a list of measured and predicted phases of these elements, in the same method. Most of those were relaxed by a learned potential and then loosely by DFT, which in a few left the potential's cell as it was.", "In our tests the cohesive energies of 22 transition metals missed by 0.4 eV per atom on average, and a compound carries its elements' errors in proportion.", "The states at the Fermi level are averaged over about 0.1 eV.", "A label such as Ni1 counts that element's sites, in the structure's order.", "The formation energy is relative to ferromagnetic fcc Ni and fcc Ir.", "Our list of phases has no other structure of this formula, so none was compared.", "The magnetic orders were compared without spin–orbit coupling, which is strong on Ir, and can change which is lowest.", "r²SCAN can give a metal moments that are too large, or that the real one lacks, and can choose the wrong order."], "caution": "Some of these results are doubtful; see the notes after them.", "structure": {"cell": {"a": 2.654, "c": 24.546}, "sites": [["Ni", "4e", 0, 0, 0.1386], ["Ni", "4e", 0, 0, 0.4281], ["Ir", "2a", 0, 0, 0], ["Ir", "4e", 0, 0, 0.2887]], "relaxed_in": "r²SCAN", "before_relaxation": {"source": "a calculated one from the Alexandria database", "space_group": "I4/mmm", "cell": {"a": 2.687, "c": 24.404}, "sites": [["Ni", "4e", 0, 0, 0.1382], ["Ni", "4e", 0, 0, 0.4287], ["Ir", "2a", 0, 0, 0], ["Ir", "4e", 0, 0, 0.2891]]}}, "values": {"formation_energy_eV_per_atom": 0.058, "energy_above_hull_meV_per_atom": 76, "cohesive_energy_eV_per_atom": 5.65, "band_gap_eV": 0.0, "states_at_fermi_level_per_eV_per_atom": 1.11, "unenhanced_sommerfeld_coefficient_mJ_per_K2_per_mol_of_atoms": 2.61, "density_g_per_cm3": 15.59, "volume_Å3_per_atom": 12.35, "magnetic_order": "antiferromagnetic", "kind_of_order_is_decided_in_this_method": false, "net_moment_μB_per_formula_unit": 0.0, "formation_energy_with_spin_orbit_eV_per_atom": 0.049, "band_gap_with_spin_orbit_eV": 0.0, "states_at_fermi_level_with_spin_orbit_per_eV_per_atom": 1.13, "dimensions_of_bonding": 3, "is_polar": false, "nearest_neighbours_Å": {"Ni–Ni": 2.49, "Ni–Ir": 2.58}, "neighbours": {"Ni1": "8 Ni (4 at 2.49 and 4 at 2.65 Å) and 4 Ir at 2.59 Å [cuboctahedron]", "Ni2": "8 Ni (4 at 2.49 and 4 at 2.65 Å) and 4 Ir at 2.58 Å [cuboctahedron]", "Ir1": "8 Ni at 2.58 Å and 4 Ir at 2.65 Å [cuboctahedron]", "Ir2": "4 Ni at 2.59 Å and 8 Ir (4 at 2.65 and 4 at 2.67 Å) [cuboctahedron]"}, "lowest_mixture_of_other_formulas": [{"formula": "NiIr", "space_group": "I4_1/amd", "share_of_atoms": 0.857, "formation_energy_eV_per_atom": -0.021, "structure_is_from": "Alexandria"}, {"formula": "Ni", "share_of_atoms": 0.143}], "energy_above_that_mixture_meV_per_atom": 76}, "notes_on_the_results": {"notes": ["The magnetic order is undecided, since the lowest states are too close to rank with confidence."]}, "run_times": {"relaxation_and_ground_state": ["The learned potential PET-OMat, first guess at the structure, which DFT may not use (7 atoms): 8 s on 4 vCPUs (Intel Xeon).", "r²SCAN single point, 9 runs: from 9 s (7 atoms, 121 k-points, spin-polarised) to 27 s (7 atoms, 968 k-points, spin-polarised) on 4 vCPUs (AMD EPYC), summing to 2.5 min.", "r²SCAN single point, 2 runs (spin-polarised): 19 s (14 atoms, 484 k-points) and 38 s (28 atoms, 144 k-points, light settings) on 16 vCPUs (AMD EPYC).", "r²SCAN relaxation, 4 runs (spin-polarised): from 17 s (14 atoms, 200 k-points, 4 steps) to 41 s (14 atoms, 240 k-points, 7 steps) on 16 vCPUs (AMD EPYC), summing to 1.9 min.", "r²SCAN relaxation (7 atoms, 400 k-points, 6 steps): 21 s on 4 vCPUs (AMD EPYC).", "r²SCAN single point, 10 runs (spin-polarised, light settings): from 42 s to 7.0 min (both of those: 7 atoms, 484 k-points) on 4 vCPUs (AMD EPYC), summing to 45 min.", "r²SCAN single point, 10 runs (14 atoms, spin-polarised, light settings): from 46 s (324 k-points) to 4.7 min (256 k-points) on 16 vCPUs (AMD EPYC), summing to 24 min.", "r²SCAN single point, with its SCF unconverged (14 atoms, 242 k-points, spin-polarised, light settings): 3.7 min on 4 vCPUs (AMD EPYC).", "r²SCAN single point with band energies (14 atoms, 484 k-points, bands at 155 k-points, spin-polarised): 33 s on 16 vCPUs (AMD EPYC).", "r²SCAN single point with density of states (14 atoms, 162 k-points, 1,296-point k-mesh for the density of states, spin-polarised): 24 s on 16 vCPUs (AMD EPYC).", "r²SCAN+SOC single point with density of states (14 atoms, 162 k-points, 1,296-point k-mesh for the density of states): 8.6 min on 16 vCPUs (AMD EPYC).", "Together these used 13 vCPU-hours."]}}